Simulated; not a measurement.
{"formula": "Ca2Co5C4", "space_group": "Fmmm", "property": "magnetocrystalline anisotropy and orbital moments", "method": {"name": "r²SCAN with spin–orbit coupling, in the projected form, by second variation, summed by tetrahedra, without the spins' canting", "program": "dft", "known_error": "On 20 ferromagnetic metals in our tests, given their measured structures and orders, it had the measured easy direction for 16 and the anisotropy constant within a factor of two for 10, but another order can reverse its sign. r²SCAN has no unique form for spins that can tilt. On 60 random magnets with small cells, in the DFT code but with smearing, older PAW data and coarser k-meshes, the spin–orbit part in its multicollinear form, which we trust less, differed from the projected form's by a median of 21%, and had the other sign for 6."}, "notes": ["The anisotropy is for 0 K, and includes the dipolar energy. We haven't tested the orbital moments against measurements.", "The remaining notes are on the crystal's structure and ground state.", "r²SCAN puts the magnetic metals Cr, Fe and Co too low in energy beside many of their compounds, so one that has been made can seem unstable, most of all where that element is among its competing phases.", "r²SCAN can give a metal moments that are too large, or that the real one lacks, and can choose the wrong order."], "caution": "The crystal's structure or ground state is in some doubt; see the notes after the results.", "structure": {"cell": {"a": 4.975, "b": 9.499, "c": 9.923}, "sites": [["Ca", "8i", 0, 0, 0.3475], ["Co", "4a", 0, 0, 0], ["Co", "8e", 0.25, 0.25, 0], ["Co", "8f", 0.25, 0.25, 0.25], ["C", "16m", 0, 0.1598, 0.1295]], "relaxed_in": "r²SCAN", "starting_structure": "a calculated one, made by putting other elements into a structure from the Materials Project or the Crystallography Open Database and relaxing it with the learned potential PET-OMat"}, "values": {"anisotropy_constant_MJ_per_m3": 0.25, "anisotropy_energy_meV_per_magnetic_atom": 0.037, "easy_axis": "a", "hard_axis": "b", "direction_is_clear_of_the_k_point_error": true, "spin_magnetisation_T": 0.08, "orbital_moments_μB": {"spins along a": {"Co1": 0.011, "Co2": 0.022, "Co3": 0.018}, "spins along c": {"Co1": 0.033, "Co2": 0.025, "Co3": 0.011}}}, "ground_state": {"method": "r²SCAN", "program": "dft", "energy_above_hull_meV_per_atom": 175, "magnetic_order": "ferrimagnetic", "kind_of_order_is_decided_in_this_method": false}, "notes_on_the_results": {"notes": ["In the calculated order, spins are opposed in all of the Co2–Co3 pairs at 2.48 Å and in none of the Co2–Co2 pairs at 2.49 Å. An element's sites are numbered as they come in the structure. The real crystal's pattern can be another.", "Spin–orbit coupling is added to the collinear state by second variation. In r²SCAN the spin moments within atomic spheres are Co1 0.80, Co2 0.71, Co3 −0.56 μB.", "The easiest direction is a. Spins along c cost 0.0366 meV per magnetic atom more, and along b, the hardest, 0.0547. The barrier between the first two is K = 0.250 MJ/m³, to within about 0.011 from the k-points and how they are summed.", "In meV per magnetic atom, the energy along c less that along a is made of +0.0320 from spin–orbit coupling in second variation with smearing, −0.0022 from removing the smearing and +0.0068 from the dipolar fields between the atoms (without a sample's shape). Half the change in each element's spin–orbit energy is Ca −0.0002, Co +0.0319, C −0.0004. That splits what two elements cause together equally between them, and would add up to the first part if second order were exact.", "Orbital moments are means over a site's atoms, projected on orthogonalised (Löwdin) atomic orbitals, in second variation, and positive where parallel to the atom's spin.", "The anisotropy field 2|K|/M would be 7.9 T and the hardness 7.06, but no field, magnetic hardness or energy product is given as a value where μ₀M is under 0.2 T.", "The dipolar part is summed over the spin density of the run without spin–orbit coupling. It leaves out each atom's field on itself, taking an atom to be all the points that lie nearest to it. With touching spheres as the atoms, it would be +0.0063 meV per magnetic atom, in place of +0.0068.", "In its projected form, r²SCAN sees the spin density only along the direction that is being tested, so a tilt of the spins away from that direction has no exchange field. Symmetry lets the spins cant when they lie along some of these directions. The projected form leaves out the energy of that canting, which can exceed the whole anisotropy, and reverse its sign.", "The finest k-mesh has 2,880 points. The directions' energies are summed on it by tetrahedra, which have no smearing but converge more slowly with the k-mesh. The density, the spin and orbital moments and the elements' shares have a Gaussian smearing of 0.1 eV. The PAW data and the cutoff, of 561 eV, are the defaults of the DFT code.", "The remaining notes are on the crystal's structure and ground state.", "The magnetic order is undecided, since the lowest states are too close to rank with confidence."]}, "run_times": {"this_property": ["r²SCAN single point (11 atoms, 360 k-points, spin-polarised): 1.8 min on 4 vCPUs (Intel Xeon).", "NumPy and SciPy, dipolar sum over the spin density: 18 s on 4 vCPUs (Intel Xeon).", "r²SCAN single point with force-theorem magnetic anisotropy, continued from the converged state (11 atoms, 360 k-points, 2,880-point k-mesh for the non-self-consistent bands, spin-polarised): 10 min on 4 vCPUs (Intel Xeon).", "Together these used 50 vCPU-minutes."]}}